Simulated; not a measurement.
{"formula": "TeCl4", "space_group": "C2/c", "property": "relaxed structure and ground state", "method": {"name": "r²SCAN+D3", "program": "dft", "in_general": "The crystal is relaxed with density functional theory in a plane-wave PAW code, using r²SCAN+D3, with spin. That is r²SCAN, a meta-GGA functional, with the D3(BJ) correction for dispersion forces. DFT starts from a learned potential's guess (PET-MAD or PET-OMat) where that lies near the starting structure, and from the starting structure too where the guess goes far. A few collinear magnetic orders are tried wherever a moment survives, and the relaxation keeps the starting symmetry unless such an order lowers it. All this is at 0 K, for perfectly ordered crystals, without zero-point energy, spin–orbit coupling or a Hubbard U. D3 adds an attraction between pairs of atoms, whose strength goes by their elements and their numbers of neighbours. It is used with Becke–Johnson damping and without its three-body term. D4 has one, but its pair terms differ too, since they depend on charges and have other fitted numbers. In the binding between layers, chains or molecules, that difference outweighed the triples in about half of 38 crystals that we compared. For some elements the pairs' strength can change abruptly with the number of neighbours, which put steps of up to 75 meV per atom in the energies of their measured crystals as we scaled the cells. Such steps turned up with Cr, Mn, Fe, Co, Ni, Ge, Mo, Tc, Ru, Pd, In, Sn, W, Re, Tl and Pb, though seldom with some of them."}, "structure": {"cell": {"a": 16.868, "b": 10.472, "c": 15.071, "beta": 116.79}, "sites": [["Te", "8f", 0.0013, 0.2314, 0.3923], ["Te", "8f", 0.143, 0.4771, 0.8206], ["Cl", "8f", 0.0003, 0.4905, 0.8796], ["Cl", "8f", 0, 0.0082, 0.3769], ["Cl", "8f", 0.1119, 0.2412, 0.0587], ["Cl", "8f", 0.1177, 0.2392, 0.5535], ["Cl", "8f", 0.1335, 0.2452, 0.3172], ["Cl", "8f", 0.1328, 0.2529, 0.8121], ["Cl", "8f", 0.2458, 0.4915, 0.756], ["Cl", "8f", 0.2474, 0.4824, 0.989]], "relaxed_in": "r²SCAN+D3", "starting_structure": "a measured one from the Crystallography Open Database", "before_relaxation": {"space_group": "C2/c", "cell": {"a": 17.076, "b": 10.404, "c": 15.252, "beta": 116.82}, "sites": [["Te", "8f", 0.0026, 0.233, 0.3911], ["Te", "8f", 0.1421, 0.4726, 0.819], ["Cl", "8f", 0.0004, 0.4872, 0.8784], ["Cl", "8f", 0.0009, 0.0115, 0.3774], ["Cl", "8f", 0.1064, 0.2408, 0.0585], ["Cl", "8f", 0.1166, 0.2384, 0.5472], ["Cl", "8f", 0.1334, 0.2482, 0.3156], ["Cl", "8f", 0.1339, 0.2503, 0.8107], ["Cl", "8f", 0.2426, 0.4855, 0.7566], ["Cl", "8f", 0.2451, 0.4745, 0.9826]]}}, "values": {"volume_Å3_per_atom": 29.71, "density_g_per_cm3": 3.01, "formation_energy_eV_per_atom": -0.788, "band_gap_eV": 3.27, "least_direct_gap_eV": 3.33, "magnetic_order": "none"}, "measured": ["Measured at an unlisted temperature: a = 17.076 Å, b = 10.404 Å, c = 15.252 Å and β = 116.82° (Buss and Krebs, Inorganic Chemistry 10, 2795, 1971; COD 4344202). The relaxed volume is 1.7% smaller. In the measured cell, the relaxed fractional coordinates put every atom within 0.12 Å of its measured place."], "notes_on_the_results": {"notes": ["Relaxed TeCl₄: space group C2/c, 40 atoms in the primitive cell, 29.71 Å³ per atom, 3.01 g/cm³", "Neighbours: Te1 and Te2 have 6 Cl (3 at 2.34 to 2.35 and 3 at 2.90 to 2.95 Å) [TeCl₃ trigonal pyramid]. Cl1 and Cl5 have 3 Te at 2.90 to 2.95 Å. Cl2, Cl3, Cl4, Cl6, Cl7 and Cl8 have 1 Te at 2.34 to 2.35 Å.", "The strongest bonds, judged by their lengths, form separate Te₄Cl₁₆ groups, and the shortest contact between those is Cl–Cl at 3.61 Å.", "Formation energy: −0.788 eV per atom, from trigonal Te (space group P3_121) and Cl₂ molecules.", "Magnetism: no moments survive from a start with parallel spins.", "Band gap (r²SCAN+D3): 3.27 eV, indirect, from a point near k = (0.68, 0.01, −0.41) to the zone-boundary point k = (0.5, 0.5, 0). The least direct gap is 3.33 eV, at the zone-boundary point k = (0.5, 0.5, 0). Here k is in the reciprocal axes of the conventional cell."]}, "run_times": {"this_calculation": ["The learned potential PET-MAD, first guess at the structure, which DFT may not use (40 atoms): 17 s on 4 vCPUs (AMD EPYC).", "r²SCAN+D3 single point (40 atoms, 15 k-points, spin-polarised): 26 s on 16 vCPUs (Intel Xeon).", "r²SCAN+D3 relaxation, 2 runs (40 atoms): 17 s (45 k-points, 2 steps) and 41 s (15 k-points, 8 steps) on 16 vCPUs (AMD EPYC).", "r²SCAN+D3 single point with band energies, 3 runs (40 atoms, 15 k-points): from 20 s (bands at 30 k-points) to 45 s (bands at 29 k-points) on 16 vCPUs (AMD EPYC), summing to 98 s.", "s-dftd3, D3 dispersion energies at several volumes (40 atoms): 1 s on 4 vCPUs (AMD EPYC).", "Together these used 50 vCPU-minutes."]}}